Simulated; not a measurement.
{"series": "the reactions of one O vacancy (at O68, a vacancy of O) in a stack of amorphous SiO₂ on amorphous InGaZnO₄ (model 2), by the reagent", "what_changes": "the reagent", "about": "These values are gathered from the members' own records, and the series may have further members that aren't given here. A pair of members is compared in the methods that have both. The methods disagree on it if two put it in opposite orders, each by more than any stated margin, and it's otherwise too close to tell if one is within that margin. Signs are counted likewise. A percentage is null where the mean size is within the margin. Agreement between methods doesn't show that they're right.", "quantities": [{"quantity": "the barrier from the start, in eV", "methods_and_checks": ["Plane-wave PAW DFT, with waves that fade out about a cutoff of 510 eV and end at 561, the one k-point (¼, ¼, ¼) and 0.01 eV of Gaussian smearing. A learned potential proposed each route, and r²SCAN and HSE06 each relaxed its ends and its elastic band, unless a member's note says otherwise. The other hybrids are single points on HSE06's path, and the other functionals on r²SCAN's. Each member has its own lowest route, so the partner atoms can differ, as well as what the series changes. A route has a start and an end. Each is this route's own local minimum, with the reactants or the products side by side, and their lowest form can lie well under it. Against 10 measured activation energies of H₂'s reaction with dangling bonds and of the H's loss, with zero-point terms, HSE06 was 0.35 eV off on average (16% of their size). That missed our marks, but beat predicting no change between like cases. The others' mean misses were: HISS 0.36 eV (17%), r²SCAN 0.39 eV (18%). At the Si and Ge of a channel, its barriers counted from H₂ in the gas were on average 0.33 eV too low (21%), and its energies to free an H atom 0.48 eV too high (18%). Some of the measured barriers count from H₂ dissolved in the oxide, which could move that first error by 0.1 eV (6%) either way. Those are all in Si, SiGe, SiC or SiO₂, and no other material's, passivant's or step's energy was checked."], "members": [{"member": "H that leaves", "note": "The step is H in the O vacancy → the vacancy + H on a nearby anion, in a cell of charge +1. In HSE06 and r²SCAN the program warned that an end may lie above its minimum, which would make the barrier from it too low. In HSE06 and r²SCAN an atom over 5 Å away moves by over 0.4 Å between the ends, so the energies may include a change in the stack itself. In HSE06 the path dips at least 0.11 eV under its start on that side of the top, so the barrier from that dip is higher. In r²SCAN another route's start, with the reactants placed otherwise, lies 0.19 eV under this one's, so the barrier from there is that much higher. The two paths differ in whether Ga9–O103, In22–O92, In35–O227, In39–O101, Zn42–O137, Zn50–O135, Zn54–O209, Ga2–O133, In31–In39, In35–O69, Zn42–O101 and Zn47–O103 change, so some of the functionals' spread may come from that. HSE06's end relaxed to another structure than r²SCAN's, with an atom over 0.7 Å away, so their reaction energies and the barriers from there can't be compared.", "HSE06": 0.95, "HISS": 1.11, "r²SCAN": 1.02}, {"member": "a proton that strips its H", "note": "The step is H in the O vacancy + H on a nearby anion → the vacancy + H₂, in a cell of charge +2. In HSE06 the program warned that an end may lie above its minimum, which would make the barrier from it too low. The two paths differ in whether In31–H246, Zn47–O103, Zn53–O139, Zn53–H246, Ga9–O103 and In31–O198 change, so some of the functionals' spread may come from that.", "HSE06": 1.1, "HISS": 1.13, "r²SCAN": 0.91}], "agreement": {"margin": 0.05, "all methods": {"on_each_member's_sign": {"agree": 2, "disagree": 0}, "on_each_pair's_order": {"agree": 0, "disagree": 1}}, "HISS against HSE06": {"on_each_member's_sign": {"agree": 2, "disagree": 0}, "on_each_pair's_order": {"agree": 0, "disagree": 0, "too_close_to_tell": 1}, "mean_difference": 0.095, "mean_absolute_difference_as_percent_of_the_mean_size": 9.3, "mean_absolute_difference_in_changes_between_members_as_percent_of_their_mean_size": 86.7}, "r²SCAN against HSE06": {"on_each_member's_sign": {"agree": 2, "disagree": 0}, "on_each_pair's_order": {"agree": 0, "disagree": 1}, "mean_difference": -0.06, "mean_absolute_difference_as_percent_of_the_mean_size": 12.7, "mean_absolute_difference_in_changes_between_members_as_percent_of_their_mean_size": 173.3}}}, {"quantity": "the reverse barrier, in eV", "methods_and_checks": [{"for": ["H that leaves", "a proton that strips its H"], "about": "Plane-wave PAW DFT, with waves that fade out about a cutoff of 510 eV and end at 561, the one k-point (¼, ¼, ¼) and 0.01 eV of Gaussian smearing. A learned potential proposed each route, and r²SCAN and HSE06 each relaxed its ends and its elastic band, unless a member's note says otherwise. The other hybrids are single points on HSE06's path, and the other functionals on r²SCAN's. Each member has its own lowest route, so the partner atoms can differ, as well as what the series changes. A route has a start and an end. Each is this route's own local minimum, with the reactants or the products side by side, and their lowest form can lie well under it. Against 10 measured activation energies of H₂'s reaction with dangling bonds and of the H's loss, with zero-point terms, HSE06 was 0.35 eV off on average (16% of their size). That missed our marks, but beat predicting no change between like cases. The others' mean misses were: HISS 0.36 eV (17%), r²SCAN 0.39 eV (18%). At the Si and Ge of a channel, its barriers counted from H₂ in the gas were on average 0.33 eV too low (21%), and its energies to free an H atom 0.48 eV too high (18%). Some of the measured barriers count from H₂ dissolved in the oxide, which could move that first error by 0.1 eV (6%) either way. Those are all in Si, SiGe, SiC or SiO₂, and no other material's, passivant's or step's energy was checked."}, {"for": ["H₂"], "about": "Plane-wave PAW DFT, with waves that fade out about a cutoff of 510 eV and end at 561, the one k-point (¼, ¼, ¼) and 0.01 eV of Gaussian smearing. A learned potential proposed each route, and r²SCAN and HSE06 each relaxed its ends and its elastic band, unless a member's note says otherwise. The other hybrids are single points on HSE06's path, and the other functionals on r²SCAN's. Each member has its own lowest route, so the partner atoms can differ, as well as what the series changes. A route has a start and an end. Each is this route's own local minimum, with the reactants or the products side by side, and their lowest form can lie well under it. A site alone was relaxed once from the clean stack's structure, with no search for lower forms. Against 10 measured activation energies of H₂'s reaction with dangling bonds and of the H's loss, with zero-point terms, HSE06 was 0.35 eV off on average (16% of their size). That missed our marks, but beat predicting no change between like cases. The others' mean misses were: HISS 0.36 eV (17%), r²SCAN 0.39 eV (18%). At the Si and Ge of a channel, its barriers counted from H₂ in the gas were on average 0.33 eV too low (21%), and its energies to free an H atom 0.48 eV too high (18%). Some of the measured barriers count from H₂ dissolved in the oxide, which could move that first error by 0.1 eV (6%) either way. Those are all in Si, SiGe, SiC or SiO₂, and no other material's, passivant's or step's energy was checked."}], "members": [{"member": "H that leaves", "note": "The step is H in the O vacancy → the vacancy + H on a nearby anion, in a cell of charge +1. The two functionals' paths differ, so only the values on HSE06's are given here. In HSE06 and r²SCAN the program warned that an end may lie above its minimum, which would make the barrier from it too low. In HSE06 and r²SCAN an atom over 5 Å away moves by over 0.4 Å between the ends, so the energies may include a change in the stack itself. In HSE06 the path dips at least 0.11 eV under its start on that side of the top, so the barrier from that dip is higher. In r²SCAN another route's start, with the reactants placed otherwise, lies 0.19 eV under this one's, so the barrier from there is that much higher. The two paths differ in whether Ga9–O103, In22–O92, In35–O227, In39–O101, Zn42–O137, Zn50–O135, Zn54–O209, Ga2–O133, In31–In39, In35–O69, Zn42–O101 and Zn47–O103 change, so some of the functionals' spread may come from that. HSE06's end relaxed to another structure than r²SCAN's, with an atom over 0.7 Å away, so their reaction energies and the barriers from there can't be compared.", "HSE06": 1.66, "HISS": 1.79}, {"member": "H₂", "note": "The step is the O vacancy + H₂ → 2 H on its cations. In HSE06 and r²SCAN the start's H₂ is stretched, so it is bound to the site and not free. The two paths differ in whether In37–O139 changes, so some of the functionals' spread may come from that.", "HSE06": 1.25, "HISS": 1.59, "r²SCAN": 1.1, "r²SCAN+rVV10": 1.07, "RPBE": 0.71}, {"member": "a proton that strips its H", "note": "The step is H in the O vacancy + H on a nearby anion → the vacancy + H₂, in a cell of charge +2. In HSE06 the program warned that an end may lie above its minimum, which would make the barrier from it too low. The two paths differ in whether In31–H246, Zn47–O103, Zn53–O139, Zn53–H246, Ga9–O103 and In31–O198 change, so some of the functionals' spread may come from that.", "HSE06": 0.07, "HISS": 0.09, "r²SCAN": 0.04}], "agreement": {"margin": 0.05, "all methods": {"on_each_member's_sign": {"agree": 2, "disagree": 0, "too_close_to_tell": 1}, "on_each_pair's_order": {"agree": 3, "disagree": 0}}, "HISS against HSE06": {"on_each_member's_sign": {"agree": 3, "disagree": 0}, "on_each_pair's_order": {"agree": 3, "disagree": 0}, "mean_difference": 0.163, "mean_absolute_difference_as_percent_of_the_mean_size": 16.4, "mean_absolute_difference_in_changes_between_members_as_percent_of_their_mean_size": 20.1}, "r²SCAN against HSE06": {"on_each_member's_sign": {"agree": 1, "disagree": 0, "too_close_to_tell": 1}, "on_each_pair's_order": {"agree": 1, "disagree": 0}, "mean_difference": -0.09, "mean_absolute_difference_as_percent_of_the_mean_size": 13.6, "mean_absolute_difference_in_changes_between_members_as_percent_of_their_mean_size": 10.2}}}, {"quantity": "the reaction energy, in eV", "methods_and_checks": ["Plane-wave PAW DFT, with waves that fade out about a cutoff of 510 eV and end at 561, the one k-point (¼, ¼, ¼) and 0.01 eV of Gaussian smearing. A learned potential proposed each route, and r²SCAN and HSE06 each relaxed its ends and its elastic band, unless a member's note says otherwise. The other hybrids are single points on HSE06's path, and the other functionals on r²SCAN's. Each member has its own lowest route, so the partner atoms can differ, as well as what the series changes. A route has a start and an end. Each is this route's own local minimum, with the reactants or the products side by side, and their lowest form can lie well under it. Against 10 measured activation energies of H₂'s reaction with dangling bonds and of the H's loss, with zero-point terms, HSE06 was 0.35 eV off on average (16% of their size). That missed our marks, but beat predicting no change between like cases. The others' mean misses were: HISS 0.36 eV (17%), r²SCAN 0.39 eV (18%). At the Si and Ge of a channel, its barriers counted from H₂ in the gas were on average 0.33 eV too low (21%), and its energies to free an H atom 0.48 eV too high (18%). Some of the measured barriers count from H₂ dissolved in the oxide, which could move that first error by 0.1 eV (6%) either way. Those are all in Si, SiGe, SiC or SiO₂, and no other material's, passivant's or step's energy was checked."], "members": [{"member": "H that leaves", "note": "The step is H in the O vacancy → the vacancy + H on a nearby anion, in a cell of charge +1. The two functionals' paths differ, so only the values on HSE06's are given here. In HSE06 and r²SCAN the program warned that an end may lie above its minimum, which would make the barrier from it too low. In HSE06 and r²SCAN an atom over 5 Å away moves by over 0.4 Å between the ends, so the energies may include a change in the stack itself. In HSE06 the path dips at least 0.11 eV under its start on that side of the top, so the barrier from that dip is higher. In r²SCAN another route's start, with the reactants placed otherwise, lies 0.19 eV under this one's, so the barrier from there is that much higher. The two paths differ in whether Ga9–O103, In22–O92, In35–O227, In39–O101, Zn42–O137, Zn50–O135, Zn54–O209, Ga2–O133, In31–In39, In35–O69, Zn42–O101 and Zn47–O103 change, so some of the functionals' spread may come from that. HSE06's end relaxed to another structure than r²SCAN's, with an atom over 0.7 Å away, so their reaction energies and the barriers from there can't be compared.", "HSE06": -0.71, "HISS": -0.68}, {"member": "a proton that strips its H", "note": "The step is H in the O vacancy + H on a nearby anion → the vacancy + H₂, in a cell of charge +2. In HSE06 the program warned that an end may lie above its minimum, which would make the barrier from it too low. The two paths differ in whether In31–H246, Zn47–O103, Zn53–O139, Zn53–H246, Ga9–O103 and In31–O198 change, so some of the functionals' spread may come from that.", "HSE06": 1.03, "HISS": 1.04, "r²SCAN": 0.87}], "agreement": {"margin": 0.05, "all methods": {"on_each_member's_sign": {"agree": 2, "disagree": 0}, "on_each_pair's_order": {"agree": 1, "disagree": 0}}, "HISS against HSE06": {"on_each_member's_sign": {"agree": 2, "disagree": 0}, "on_each_pair's_order": {"agree": 1, "disagree": 0}, "mean_difference": 0.02, "mean_absolute_difference_as_percent_of_the_mean_size": 2.3, "mean_absolute_difference_in_changes_between_members_as_percent_of_their_mean_size": 1.1}}}]}